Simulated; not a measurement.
{"series": "Ions by the loss of Cl from CClBr2X, in the gas", "what_changes": "the ligand X", "about": "These values are gathered from the members' own records, and the series may have further members that aren't given here. A pair of members is compared in the methods that have both. The methods disagree on it if two put it in opposite orders, each by more than any stated margin, and it's otherwise too close to tell if one is within that margin. Signs are counted likewise. A percentage is null where the mean size is within the margin. Agreement between methods doesn't show that they're right.", "quantities": [{"quantity": "the threshold at 0 K of dissociative attachment, with the electron on what is lost, in eV", "methods_and_checks": ["A threshold is the least energy that an electron has to bring for the parts at rest, with no barrier or resonance calculated, and a negative one means that the step gives out energy. Single points in PySCF, in a triple-zeta basis with diffuse functions (quadruple zeta for CCSD(T)), on ωB97X-D3(BJ) structures, with a shared spin–orbit shift and, unless the value is vertical, zero-point energy. A member may never have been made. Each ion has the lowest form that any start reached. Other isomers weren't searched for, and may lie lower. Thresholds of attachment aren't checked against measurements."], "members": [{"member": "e⁻ + CHClBr2 → CHBr2 + Cl⁻ (X = H)", "ωB97M-V": -0.37, "PBE0-D3(BJ)": -0.41, "r²SCAN-D4": -0.55, "B2GP-PLYP-D3(BJ)": -0.4, "CCSD(T)": -0.37}, {"member": "e⁻ + CFClBr2 → CFBr2 + Cl⁻ (X = F)", "ωB97M-V": -0.35, "PBE0-D3(BJ)": -0.43, "r²SCAN-D4": -0.55, "B2GP-PLYP-D3(BJ)": -0.42, "CCSD(T)": -0.36}, {"member": "e⁻ + CClBr2I → CBr2I + Cl⁻ (X = I)", "ωB97M-V": -0.67, "PBE0-D3(BJ)": -0.75, "r²SCAN-D4": -0.88, "B2GP-PLYP-D3(BJ)": -0.69, "CCSD(T)": -0.67}], "agreement": {"margin": 0.05, "all methods": {"on_each_member's_sign": {"agree": 3, "disagree": 0}, "on_each_pair's_order": {"agree": 2, "disagree": 0, "too_close_to_tell": 1}}, "PBE0-D3(BJ) against ωB97M-V": {"on_each_member's_sign": {"agree": 3, "disagree": 0}, "on_each_pair's_order": {"agree": 2, "disagree": 0, "too_close_to_tell": 1}, "mean_difference": -0.0667, "mean_absolute_difference_as_percent_of_the_mean_size": 14.4, "mean_absolute_difference_in_changes_between_members_as_percent_of_their_mean_size": 12.5}, "r²SCAN-D4 against ωB97M-V": {"on_each_member's_sign": {"agree": 3, "disagree": 0}, "on_each_pair's_order": {"agree": 2, "disagree": 0, "too_close_to_tell": 1}, "mean_difference": -0.197, "mean_absolute_difference_as_percent_of_the_mean_size": 42.4, "mean_absolute_difference_in_changes_between_members_as_percent_of_their_mean_size": 9.4}, "B2GP-PLYP-D3(BJ) against ωB97M-V": {"on_each_member's_sign": {"agree": 3, "disagree": 0}, "on_each_pair's_order": {"agree": 2, "disagree": 0, "too_close_to_tell": 1}, "mean_difference": -0.04, "mean_absolute_difference_as_percent_of_the_mean_size": 8.6, "mean_absolute_difference_in_changes_between_members_as_percent_of_their_mean_size": 15.6}, "CCSD(T) against ωB97M-V": {"on_each_member's_sign": {"agree": 3, "disagree": 0}, "on_each_pair's_order": {"agree": 2, "disagree": 0, "too_close_to_tell": 1}, "mean_difference": -0.00333, "mean_absolute_difference_as_percent_of_the_mean_size": 0.7, "mean_absolute_difference_in_changes_between_members_as_percent_of_their_mean_size": 3.1}}}, {"quantity": "the threshold at 0 K of dissociative ionisation, in eV", "methods_and_checks": ["A threshold is the least energy that an electron has to bring for the parts at rest, with no barrier or resonance calculated, and a negative one means that the step gives out energy. Single points in PySCF, in a triple-zeta basis with diffuse functions (quadruple zeta for CCSD(T)), on ωB97X-D3(BJ) structures, with a shared spin–orbit shift and, unless the value is vertical, zero-point energy. A member may never have been made. Each ion has the lowest form that any start reached. Other isomers weren't searched for, and may lie lower. The check that follows covers only the members that are marked as within it. On 16 measured thresholds of dissociative ionisation (of halomethanes, three hydrides and three carbonyls), ωB97M-V is off by a mean of 0.25 eV (2.1%), which passes the limit of 3% that was set beforehand, as do its trends."], "members": [{"member": "e⁻ + CHClBr2 → CHBr2⁺ + Cl + 2 e⁻ (X = H)", "note": "It's within the check.", "ωB97M-V": 11.26, "PBE0-D3(BJ)": 11.23, "r²SCAN-D4": 11.14, "B2GP-PLYP-D3(BJ)": 11.13, "CCSD(T)": 11.23}, {"member": "e⁻ + CFClBr2 → CFBr2⁺ + Cl + 2 e⁻ (X = F)", "note": "It's within the check.", "ωB97M-V": 11.16, "PBE0-D3(BJ)": 11.12, "r²SCAN-D4": 11.05, "B2GP-PLYP-D3(BJ)": 11.05, "CCSD(T)": 11.17}, {"member": "e⁻ + CClBr2I → CBr2I⁺ + Cl + 2 e⁻ (X = I)", "note": "It's within the check.", "ωB97M-V": 10.6, "PBE0-D3(BJ)": 10.47, "r²SCAN-D4": 10.34, "B2GP-PLYP-D3(BJ)": 10.41, "CCSD(T)": 10.54}], "agreement": {"margin": 0.05, "all methods": {"on_each_member's_sign": {"agree": 3, "disagree": 0}, "on_each_pair's_order": {"agree": 3, "disagree": 0}}, "PBE0-D3(BJ) against ωB97M-V": {"on_each_member's_sign": {"agree": 3, "disagree": 0}, "on_each_pair's_order": {"agree": 3, "disagree": 0}, "mean_difference": -0.0667, "mean_absolute_difference_as_percent_of_the_mean_size": 0.6, "mean_absolute_difference_in_changes_between_members_as_percent_of_their_mean_size": 15.2}, "r²SCAN-D4 against ωB97M-V": {"on_each_member's_sign": {"agree": 3, "disagree": 0}, "on_each_pair's_order": {"agree": 3, "disagree": 0}, "mean_difference": -0.163, "mean_absolute_difference_as_percent_of_the_mean_size": 1.5, "mean_absolute_difference_in_changes_between_members_as_percent_of_their_mean_size": 22.7}, "B2GP-PLYP-D3(BJ) against ωB97M-V": {"on_each_member's_sign": {"agree": 3, "disagree": 0}, "on_each_pair's_order": {"agree": 3, "disagree": 0}, "mean_difference": -0.143, "mean_absolute_difference_as_percent_of_the_mean_size": 1.3, "mean_absolute_difference_in_changes_between_members_as_percent_of_their_mean_size": 12.1}, "CCSD(T) against ωB97M-V": {"on_each_member's_sign": {"agree": 3, "disagree": 0}, "on_each_pair's_order": {"agree": 3, "disagree": 0}, "mean_difference": -0.0267, "mean_absolute_difference_as_percent_of_the_mean_size": 0.3, "mean_absolute_difference_in_changes_between_members_as_percent_of_their_mean_size": 10.6}}}, {"quantity": "the threshold at 0 K of dissociative attachment, with the electron on what remains, in eV", "methods_and_checks": ["A threshold is the least energy that an electron has to bring for the parts at rest, with no barrier or resonance calculated, and a negative one means that the step gives out energy. Single points in PySCF, in a triple-zeta basis with diffuse functions (quadruple zeta for CCSD(T)), on ωB97X-D3(BJ) structures, with a shared spin–orbit shift and, unless the value is vertical, zero-point energy. A member may never have been made. Each ion has the lowest form that any start reached. Other isomers weren't searched for, and may lie lower. Thresholds of attachment aren't checked against measurements."], "members": [{"member": "e⁻ + CHClBr2 → CHBr2⁻ + Cl (X = H)", "ωB97M-V": 1.52, "PBE0-D3(BJ)": 1.58, "r²SCAN-D4": 1.47, "B2GP-PLYP-D3(BJ)": 1.49, "CCSD(T)": 1.42}, {"member": "e⁻ + CFClBr2 → CFBr2⁻ + Cl (X = F)", "ωB97M-V": 0.89, "PBE0-D3(BJ)": 0.92, "r²SCAN-D4": 0.74, "B2GP-PLYP-D3(BJ)": 0.83, "CCSD(T)": 0.79}, {"member": "e⁻ + CClBr2I → CBr2I⁻ + Cl (X = I)", "ωB97M-V": 0.6, "PBE0-D3(BJ)": 0.55, "r²SCAN-D4": 0.36, "B2GP-PLYP-D3(BJ)": 0.52, "CCSD(T)": 0.43}], "agreement": {"margin": 0.05, "all methods": {"on_each_member's_sign": {"agree": 3, "disagree": 0}, "on_each_pair's_order": {"agree": 3, "disagree": 0}}, "PBE0-D3(BJ) against ωB97M-V": {"on_each_member's_sign": {"agree": 3, "disagree": 0}, "on_each_pair's_order": {"agree": 3, "disagree": 0}, "mean_difference": 0.0133, "mean_absolute_difference_as_percent_of_the_mean_size": 4.7, "mean_absolute_difference_in_changes_between_members_as_percent_of_their_mean_size": 12.0}, "r²SCAN-D4 against ωB97M-V": {"on_each_member's_sign": {"agree": 3, "disagree": 0}, "on_each_pair's_order": {"agree": 3, "disagree": 0}, "mean_difference": -0.147, "mean_absolute_difference_as_percent_of_the_mean_size": 14.6, "mean_absolute_difference_in_changes_between_members_as_percent_of_their_mean_size": 20.7}, "B2GP-PLYP-D3(BJ) against ωB97M-V": {"on_each_member's_sign": {"agree": 3, "disagree": 0}, "on_each_pair's_order": {"agree": 3, "disagree": 0}, "mean_difference": -0.0567, "mean_absolute_difference_as_percent_of_the_mean_size": 5.6, "mean_absolute_difference_in_changes_between_members_as_percent_of_their_mean_size": 5.4}, "CCSD(T) against ωB97M-V": {"on_each_member's_sign": {"agree": 3, "disagree": 0}, "on_each_pair's_order": {"agree": 3, "disagree": 0}, "mean_difference": -0.123, "mean_absolute_difference_as_percent_of_the_mean_size": 12.3, "mean_absolute_difference_in_changes_between_members_as_percent_of_their_mean_size": 7.6}}}]}